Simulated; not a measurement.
{"molecule": "GeMe3(NSi2H6)", "what": "How (disilylamino)trimethylgermane ionises, takes up an electron and breaks into ions, in the gas", "formula": "C3H15GeNSi2", "ligands": {"Me": "methyl", "NSi2H6": "disilylamido"}, "about": "Each species is calculated as one molecule in vacuum, in its lowest form found. Molecules are chosen to fill series, and some have never been made.", "series": ["The ions of GeMe3X, in the gas", "Ions by the loss of Me from GeMe3X, in the gas", "Ions by the loss of X from GeMe3X, in the gas"], "method": {"program": "PySCF 2.15.1, with density fitting. Our own code converges most of its orbitals, by direct minimisation, moves the atoms, and does some of its sums in a faster order.", "structures": "Relaxed in ωB97X-D3(BJ) and def2-TZVP (def2-SVP on C and H past 12 atoms), with core potentials beyond Kr, and with diffuse s and p functions for an anion. Differences of its forces gave the harmonic vibrations. Hirshfeld's charges and spins rest on spherical, spin-restricted Hartree–Fock atoms in their ground configurations, with fractional fillings.", "search": "A neutral's shapes, conformers and spins were searched with the learned potential OrbMol-v2, and then with DFT. Each ion was relaxed in its likely spins, first in def2-SVP, from the neutral's structure, from forms that the potential proposed and, with up to 8 atoms, from stretched and bent ones. It's the lowest form that any start reached, even if its bonds changed. Other isomers weren't searched for, and may lie lower.", "energies": "Differences of single points on those structures, with all electrons and scalar relativity (X2C), in x2c-TZVPPall with diffuse s, p and d functions (on H, x2c-TZVPall with a diffuse s). Each electronic state is the lowest found in ωB97X-D3(BJ), and the other methods start from it. Open shells are unrestricted, and so is a singlet where that was found to lower it. The main method is ωB97M-V, whose VV10 term is added after convergence, and B2GP-PLYP is a double hybrid. Each species has the spin that is lowest in ωB97M-V, unless all three other functionals put another lower. PBE0, and r²SCAN more so, tend to spread a hole or an extra electron too widely, which makes such ions too stable. An anion counts only if it holds its electron, in ωB97M-V and at its own structure, since the energy of one that doesn't depends on the basis.", "CCSD(T)": "On BHandHLYP's determinant of the same state, in x2c-QZVPPall with diffuse s to f functions (on H, x2c-TZVPPall with diffuse s and p). The empty orbitals are cut to the natural ones with fillings over about 10⁻⁴, and MP2 adds the rest. The valence is correlated, with the outer core of groups 1 to 12 and the filled d shell of groups 13 and 14. It isn't extrapolated to a complete basis.", "shared_terms": "Every method's value includes the same spin–orbit shift, from two-component X2C with Boettger's screening, in a split-valence basis, with 30% exact and 70% non-collinear Slater exchange, whose spin part is scaled where a transition metal's spin would otherwise change. In tests that scaling itself lowered a state by up to 0.14 eV (2% of an ionisation energy), and which states had it isn't recorded. The shift can also miss much of a degenerate level's lowering, which matters most in small radicals of heavy metals. Adiabatic values and thresholds are for 0 K, with the same unscaled zero-point energies. Vertical ones have none. An affinity is positive where the anion lies below the neutral.", "neutrals_whose_search_was_refined_in_PBE0-D3(BJ)_in_dft": ["GeMe3(NSi2H6)", "CH3", "GeMe3", "NSi2H6"]}, "checks_against_measurements": ["On 58 measured vertical ionisation energies of main-group molecules (all closed-shell, and mostly halides, hydrides and organics), ωB97M-V is off by a mean of 0.14 eV (1.3%), which passes the limit of 3% that was set beforehand, as do its trends. It had no case like this one, so this counts as unchecked.", "On 34 measured adiabatic ionisation energies of main-group molecules (mostly small hydrides, halides and alkyls, and none of Ga, In, Sn or Zn), ωB97M-V is off by a mean of 0.16 eV (1.6%), which passes the limit of 3% that was set beforehand, as do its trends. It had no case like this one, so this counts as unchecked.", "On 16 measured thresholds of dissociative ionisation (of halomethanes, three hydrides and three carbonyls), ωB97M-V is off by a mean of 0.25 eV (2.1%), which passes the limit of 3% that was set beforehand, as do its trends. It had no case like this one, so this counts as unchecked.", "Vertical affinities and the other thresholds have no check of their own."], "check_of_the_search": "120 of these molecules, of up to 25 atoms, were drawn at random and calculated again from other starts, with twice the search. Of 63 main-group ones, 59 kept their ionisation energies and adiabatic affinity within 0.05 eV (about 0.5% of an ionisation energy), and in 1 a value changed by over 0.2 eV or only one search found the ion. Of 57 with a transition metal, 54 kept their ionisation energies and adiabatic affinity within 0.05 eV (about 0.5% of an ionisation energy), and in none a value changed by over 0.2 eV or only one search found the ion.", "check_in_a_second_code": "Psi4 1.11 repeated ωB97M-V's single points for 56 small molecules drawn at random, from its own first guess and with no search for the electronic state. Of 99 adiabatic ionisation energies and affinities, 88 agree within 0.02 eV (about 0.2% of an ionisation energy, or 1% of an affinity), and 9 differ by over 0.1 eV. In 8 of those Psi4's total energies are the higher, as they would be if it stopped in a higher state. The median difference is 0.3 meV. ", "ionisation": {"vertical_ionisation_energy": {"eV": {"ωB97M-V": 8.99, "PBE0-D3(BJ)": 8.67, "r²SCAN-D4": 8.5, "B2GP-PLYP-D3(BJ)": 8.99, "CCSD(T)": 9.07}, "agreement": "They agree on its sign, and span 0.57 eV (6% of ωB97M-V's).", "of_which_eV": {"spin–orbit": 0.0}}, "adiabatic_ionisation_energy": {"eV": {"ωB97M-V": 8.45, "PBE0-D3(BJ)": 8.26, "r²SCAN-D4": 8.16, "B2GP-PLYP-D3(BJ)": 8.46, "CCSD(T)": 8.55}, "agreement": "They agree on its sign, and span 0.39 eV (5% of ωB97M-V's).", "of_which_eV": {"zero-point": -0.03, "spin–orbit": 0.0}}, "the_ion's_relaxation_from_the_neutral's_structure_in_ωB97M-V_eV": -0.51, "the_orbital_that_is_emptied_in_ωB97M-V": {"percent_on": {"N 2p": 62, "H 1s": 21, "C 2p": 12}, "rms_radius_Å": 2.0, "without_that_electron_it_is_a": "doublet"}}, "attachment": {"notes": ["At the neutral's structure, GeMe3(NSi2H6)⁻ isn't bound in these calculations, so no vertical affinity is given.", "No form of GeMe3(NSi2H6)⁻ was found that holds its electron and lies less than 1 eV above GeMe3(NSi2H6), in ωB97X-D3(BJ) and without zero-point energy."]}, "breaking": {"a_threshold_is": "The least energy that an electron has to bring, for two parts at rest in their lowest forms. An ion can appear later than that, since no barrier or rate of breaking is calculated, and attachment happens only at the molecule's resonances, which aren't calculated either. A negative threshold means that the step gives out energy. To break a bond into neutrals or an ion pair, an electron usually has to excite the molecule first, which can take several eV more than the energy given. Only the breaks that are listed were calculated, and another, such as one within a ligand or the loss of H2 or HX, may need less.", "breaks": [{"parts": [{"species": "GeMe2(NSi2H6)", "name": "(disilylamido)dimethylgermanium", "spins": {"GeMe2(NSi2H6)": "doublet", "GeMe2(NSi2H6)⁺": "singlet", "GeMe2(NSi2H6)⁻": "singlet"}, "in_ωB97M-V_eV": {"adiabatic ionisation energy": 6.08, "adiabatic electron affinity": 1.95}}, {"species": "CH3", "name": "methyl radical", "spins": {"CH3": "doublet", "CH3⁺": "singlet", "CH3⁻": "singlet"}, "in_ωB97M-V_eV": {"adiabatic ionisation energy": 9.74, "adiabatic electron affinity": 0.05}}], "thresholds": [{"bond dissociation energy at 0 K": "GeMe3(NSi2H6) → GeMe2(NSi2H6) + CH3", "eV": {"ωB97M-V": 3.42, "PBE0-D3(BJ)": 3.33, "r²SCAN-D4": 3.13, "B2GP-PLYP-D3(BJ)": 3.38, "CCSD(T)": 3.46}, "agreement": "They agree on its sign, and span 0.33 eV (10% of ωB97M-V's).", "of_which_eV": {"zero-point": -0.21, "spin–orbit": 0.0}}, {"dissociative ionisation": "e⁻ + GeMe3(NSi2H6) → GeMe2(NSi2H6)⁺ + CH3 + 2 e⁻", "eV": {"ωB97M-V": 9.5, "PBE0-D3(BJ)": 9.42, "r²SCAN-D4": 9.32, "B2GP-PLYP-D3(BJ)": 9.41, "CCSD(T)": 9.54}, "agreement": "They agree on its sign, and span 0.22 eV (2% of ωB97M-V's).", "of_which_eV": {"zero-point": -0.18, "spin–orbit": 0.0}, "dissociation_energy_of_GeMe3(NSi2H6)⁺_into_these_in_ωB97M-V_eV": 1.05}, {"dissociative ionisation": "e⁻ + GeMe3(NSi2H6) → GeMe2(NSi2H6) + CH3⁺ + 2 e⁻", "eV": {"ωB97M-V": 13.16, "PBE0-D3(BJ)": 13.32, "r²SCAN-D4": 13.28, "B2GP-PLYP-D3(BJ)": 13.16, "CCSD(T)": 13.26}, "agreement": "They agree on its sign, and span 0.16 eV (1% of ωB97M-V's).", "of_which_eV": {"zero-point": -0.16, "spin–orbit": 0.0}, "dissociation_energy_of_GeMe3(NSi2H6)⁺_into_these_in_ωB97M-V_eV": 4.71}, {"dissociative attachment": "e⁻ + GeMe3(NSi2H6) → GeMe2(NSi2H6)⁻ + CH3", "eV": {"ωB97M-V": 1.47, "PBE0-D3(BJ)": 1.51, "r²SCAN-D4": 1.28, "B2GP-PLYP-D3(BJ)": 1.53, "CCSD(T)": 1.5}, "agreement": "They agree on its sign, and span 0.25 eV (17% of ωB97M-V's).", "of_which_eV": {"zero-point": -0.27, "spin–orbit": 0.0}}, {"dissociative attachment": "e⁻ + GeMe3(NSi2H6) → GeMe2(NSi2H6) + CH3⁻", "eV": {"ωB97M-V": 3.37, "PBE0-D3(BJ)": 3.4, "r²SCAN-D4": 3.26, "B2GP-PLYP-D3(BJ)": 3.43, "CCSD(T)": 3.4}, "agreement": "They agree on its sign, and span 0.17 eV (5% of ωB97M-V's).", "of_which_eV": {"zero-point": -0.24, "spin–orbit": 0.0}}, {"ion pair": "e⁻ + GeMe3(NSi2H6) → GeMe2(NSi2H6)⁺ + CH3⁻ + e⁻", "eV": {"ωB97M-V": 9.45, "PBE0-D3(BJ)": 9.49, "r²SCAN-D4": 9.45, "B2GP-PLYP-D3(BJ)": 9.46, "CCSD(T)": 9.48}, "agreement": "They agree on its sign, and span 0.04 eV (0% of ωB97M-V's).", "of_which_eV": {"zero-point": -0.21, "spin–orbit": 0.0}}]}, {"parts": [{"species": "GeMe3", "name": "trimethylgermanium", "spins": {"GeMe3": "doublet", "GeMe3⁺": "singlet", "GeMe3⁻": "singlet"}, "in_ωB97M-V_eV": {"adiabatic ionisation energy": 6.23, "adiabatic electron affinity": 1.22}}, {"species": "NSi2H6", "name": "disilylaminyl radical", "spins": {"NSi2H6": "doublet", "NSi2H6⁺": "singlet", "NSi2H6⁻": "singlet"}, "in_ωB97M-V_eV": {"adiabatic ionisation energy, to NSi2H6⁺ (rearranged)": 5.74, "adiabatic electron affinity": 2.97}, "notes": ["NSi2H6⁺ has 1 stretched or broken Si–H bond (2.29 Å) and 1 new N–H contact at a bonding distance (1.02 Å).", "In the search's def2-SVP, the lowest form with the neutral's bonds is a triplet 3.4 eV higher, which may not be a minimum."]}], "thresholds": [{"bond dissociation energy at 0 K": "GeMe3(NSi2H6) → GeMe3 + NSi2H6", "eV": {"ωB97M-V": 4.18, "PBE0-D3(BJ)": 4.05, "r²SCAN-D4": 3.88, "B2GP-PLYP-D3(BJ)": 4.3, "CCSD(T)": 4.32}, "agreement": "They agree on its sign, and span 0.44 eV (11% of ωB97M-V's).", "of_which_eV": {"zero-point": -0.15, "spin–orbit": 0.0}}, {"dissociative ionisation": "e⁻ + GeMe3(NSi2H6) → GeMe3⁺ + NSi2H6 + 2 e⁻", "eV": {"ωB97M-V": 10.41, "PBE0-D3(BJ)": 10.31, "r²SCAN-D4": 10.24, "B2GP-PLYP-D3(BJ)": 10.56, "CCSD(T)": 10.65}, "agreement": "They agree on its sign, and span 0.41 eV (4% of ωB97M-V's).", "of_which_eV": {"zero-point": -0.15, "spin–orbit": 0.0}, "dissociation_energy_of_GeMe3(NSi2H6)⁺_into_these_in_ωB97M-V_eV": 1.96}, {"dissociative ionisation": "e⁻ + GeMe3(NSi2H6) → GeMe3 + NSi2H6⁺ (rearranged) + 2 e⁻", "eV": {"ωB97M-V": 9.91, "PBE0-D3(BJ)": 9.91, "r²SCAN-D4": 9.9, "B2GP-PLYP-D3(BJ)": 9.99, "CCSD(T)": 10.07}, "agreement": "They agree on its sign, and span 0.17 eV (2% of ωB97M-V's).", "of_which_eV": {"zero-point": 0.0, "spin–orbit": 0.0}, "dissociation_energy_of_GeMe3(NSi2H6)⁺_into_these_in_ωB97M-V_eV": 1.46}, {"dissociative attachment": "e⁻ + GeMe3(NSi2H6) → GeMe3⁻ + NSi2H6", "eV": {"ωB97M-V": 2.96, "PBE0-D3(BJ)": 2.95, "r²SCAN-D4": 2.75, "B2GP-PLYP-D3(BJ)": 3.14, "CCSD(T)": 3.06}, "agreement": "They agree on its sign, and span 0.39 eV (13% of ωB97M-V's).", "of_which_eV": {"zero-point": -0.22, "spin–orbit": 0.0}}, {"dissociative attachment": "e⁻ + GeMe3(NSi2H6) → GeMe3 + NSi2H6⁻", "eV": {"ωB97M-V": 1.2, "PBE0-D3(BJ)": 1.19, "r²SCAN-D4": 1.03, "B2GP-PLYP-D3(BJ)": 1.36, "CCSD(T)": 1.28}, "agreement": "They agree on its sign, and span 0.33 eV (28% of ωB97M-V's).", "of_which_eV": {"zero-point": -0.17, "spin–orbit": 0.0}}, {"ion pair": "e⁻ + GeMe3(NSi2H6) → GeMe3⁺ + NSi2H6⁻ + e⁻", "eV": {"ωB97M-V": 7.44, "PBE0-D3(BJ)": 7.45, "r²SCAN-D4": 7.39, "B2GP-PLYP-D3(BJ)": 7.61, "CCSD(T)": 7.61}, "agreement": "They agree on its sign, and span 0.22 eV (3% of ωB97M-V's).", "of_which_eV": {"zero-point": -0.17, "spin–orbit": 0.0}}]}], "notes": ["In ωB97M-V the lowest dissociative ionisation here is e⁻ + GeMe3(NSi2H6) → GeMe2(NSi2H6)⁺ + CH3 + 2 e⁻, at 9.50 eV. It's the lowest in the other methods too.", "In ωB97M-V the lowest dissociative attachment here is e⁻ + GeMe3(NSi2H6) → GeMe3 + NSi2H6⁻, at 1.20 eV. It's the lowest in the other methods too."]}, "structures": [{"species": "GeMe3(NSi2H6)", "spin": "singlet", "in_ωB97X-D3(BJ)": {"parts": [{"part": "Ge", "count": 1, "Hirshfeld_charge_e": 0.46}, {"part": "Me", "count": 3, "distances_Å": {"Ge–C": 1.947}, "Hirshfeld_charge_e": -0.06}, {"part": "NSi2H6", "count": 1, "distances_Å": {"Ge–N": 1.865}, "Hirshfeld_charge_e": -0.26}], "angles_degrees": {"C–Ge–C": [111], "C–Ge–N": [107, 108]}, "zero_point_energy_eV": 4.586, "atoms_Å": "Ge 0.000 0.000 0.000; C -0.879 0.652 1.611; H -0.153 0.669 2.438; H -1.263 1.673 1.471; H -1.715 -0.001 1.902; C 1.446 1.191 -0.527; H 1.059 2.208 -0.691; H 2.216 1.232 0.258; H 1.919 0.843 -1.457; C 0.636 -1.822 0.252; H 1.385 -1.860 1.057; H 1.098 -2.204 -0.670; H -0.202 -2.482 0.522; Si -0.824 -0.516 -2.942; N -1.274 -0.009 -1.362; Si -2.886 0.504 -1.067; H -1.634 -1.674 -3.411; H 0.607 -0.927 -2.917; H -0.977 0.570 -3.949; H -3.644 0.383 -2.343; H -3.565 -0.326 -0.034; H -2.958 1.919 -0.610"}}, {"species": "GeMe3(NSi2H6)⁺", "spin": "doublet", "⟨S²⟩_in_ωB97M-V": 0.76, "starts_relaxed": {"by the learned potential": 24, "by DFT": 3}, "in_ωB97X-D3(BJ)": {"parts": [{"part": "Ge", "count": 1, "Hirshfeld_charge_e": 0.5, "Hirshfeld_spin": 0.03}, {"part": "Me", "count": 1, "distances_Å": {"Ge–C": 1.929}, "Hirshfeld_charge_e": 0.01, "Hirshfeld_spin": 0.0}, {"part": "Me", "count": 2, "distances_Å": {"Ge–C": 1.935}, "Hirshfeld_charge_e": 0.02, "Hirshfeld_spin": 0.03}, {"part": "NSi2H6", "count": 1, "distances_Å": {"Ge–N": 1.966}, "Hirshfeld_charge_e": 0.47, "Hirshfeld_spin": 0.91}], "angles_degrees": {"C–Ge–C": [115, 116], "C–Ge–N": [102, 106]}, "zero_point_energy_eV": 4.557, "atoms_Å": "Ge 0.000 0.000 0.000; C -0.953 0.659 1.543; H -0.253 0.671 2.392; H -1.315 1.686 1.393; H -1.796 0.007 1.815; C 1.347 1.203 -0.694; H 0.920 2.193 -0.906; H 2.125 1.323 0.077; H 1.823 0.805 -1.601; C 0.516 -1.862 0.106; H 1.237 -1.967 0.931; H 1.001 -2.204 -0.819; H -0.352 -2.500 0.325; Si -0.815 -0.554 -3.110; N -1.310 -0.030 -1.466; Si -3.014 0.467 -1.194; H -1.734 -1.666 -3.437; H 0.601 -0.958 -3.060; H -1.053 0.643 -3.948; H -3.716 0.348 -2.487; H -3.514 -0.474 -0.169; H -2.927 1.858 -0.702"}}], "run_times": ["ωB97X-D3(BJ) relaxations of a neutral species, with its vibrations, and its single points in four functionals and with spin–orbit coupling, and its ions at that structure, its Hartree–Fock orbitals and its dipole in small fields, in PySCF, 2 runs (18 to 22 atoms): 966 to 1,026 s each on 8 vCPUs (AMD EPYC).", "CCSD(T) in a quadruple-zeta basis, in PySCF, 9 runs (18 to 22 atoms): 375 to 11,529 s each on 32 vCPUs (AMD EPYC, Intel Xeon).", "search over the ions' shapes, conformers and spins, with the learned potential OrbMol-v2, 5 runs (4 to 22 atoms): 24 to 84 s each on 4 vCPUs (AMD EPYC, Intel Xeon).", "ωB97X-D3(BJ) relaxations of a cation, with its vibrations, and its single points in four functionals and with spin–orbit coupling, in PySCF, 2 runs (18 to 22 atoms): 863 to 1,506 s each on 8 vCPUs (AMD EPYC).", "ωB97X-D3(BJ) relaxations of an anion, in PySCF (22 atoms): 1,170 s on 8 vCPUs (Intel Xeon).", "search over shapes, conformers and spins, with the learned potential OrbMol-v2 (18 atoms): 53 s on 4 vCPUs (AMD EPYC).", "ωB97X-D3(BJ) relaxations of an anion, with its vibrations, and its single points in four functionals and with spin–orbit coupling, in PySCF (18 atoms): 1,009 s on 8 vCPUs (AMD EPYC).", "ωB97X-D3(BJ) relaxations of a neutral species, with its vibrations, and its single points in four functionals and with spin–orbit coupling, and its ions at that structure, its Hartree–Fock orbitals and its dipole in small fields, in PySCF, 3 runs (4 to 13 atoms): 35 to 539 s each on 4 vCPUs (AMD EPYC).", "CCSD(T) in a quadruple-zeta basis, in PySCF, 6 runs (4 to 9 atoms): 9 to 269 s each on 4 vCPUs (AMD EPYC).", "ωB97X-D3(BJ) relaxations of a cation, with its vibrations, and its single points in four functionals and with spin–orbit coupling, in PySCF, 3 runs (4 to 13 atoms): 17 to 263 s each on 4 vCPUs (AMD EPYC).", "ωB97X-D3(BJ) relaxations of an anion, with its vibrations, and its single points in four functionals and with spin–orbit coupling, in PySCF, 3 runs (4 to 13 atoms): 29 to 331 s each on 4 vCPUs (AMD EPYC).", "CCSD(T) in a quadruple-zeta basis, in PySCF, 6 runs (13 atoms): 97 to 947 s each on 16 vCPUs (AMD EPYC)."]}